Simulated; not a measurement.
{"material": "Y on CdZnTe₂(110)", "family": "semiconductors under one contact", "design": {"semiconductor": "CdZnTe2", "face": "(110)", "contact": "Y"}, "name": "Y on CdZnTe₂(110)", "semiconductor": "CdZnTe2", "semiconductor_face": "(110)", "contact": "Y", "contact_structure": "hcp", "contact_space_group": "P6_3/mmc", "spin": "none, so any magnetic order is left out", "terminating_element": null, "segregated_element": null, "method": "Periodic cells of alternating semiconductor and contact, each with two interfaces and its own orientation of the contact, which takes the strain. The learned potential PET-MAD chose each cell's endings and arrangement. Our DFT code then relaxed all but the semiconductor's middle in r²SCAN (PAW, 480 eV). A barrier joins r²SCAN's Fermi level to the bulk's HSE06 band edges through the electrostatic potential in that middle, with spin–orbit coupling in the valence edge. It and the interface energy are means of the cell's two interfaces. The interface energy is against the bulk semiconductor and the strained contact, whose strain energy is the learned potential's, at the chemical potentials given, which are in the middle of any range that is left free, and against the pure element for any added atoms. That with no reservoir has each cell at the potentials that favour it least, of those that the two crystals allow with the difference between the two mixed elements held as given. A relaxation has settled once its forces are under 0.12 eV/Å and the next step promises under 0.03 eV, or once they are under 0.35 eV/Å and two steps have gained under 0.03 eV.", "check_against_measurements": {"summary": "The calculated electron barriers were compared with 84 published values, for cleanly laid metals and a few silicides on 16 semiconductors, and their difference between two semiconductors under one contact was 0.42 eV off (root mean square), or 0.38 eV without two partly finished cases. Diamond, SiC, GaN and ZnO were then set aside, as their barriers had been 0.6 to 1.2 eV off in separate checks of changing the contact, and on the other eleven it was 0.30 eV off, against 0.58 eV for predicting none, with barriers that were 0.16 eV too low on average, and nearly 0.4 eV on ZnS, ZnTe and CdTe. The difference between two contacts on one III–V crystal was worse than predicting none, and so was that between two nitrides or other such compounds on Si or Ge. On Ge, counting a later comparison, six of the seven contacts that were calculated under 0.35 eV measure 0.49 to 0.60. The ordered alloys, InAs, GaSb, AlSb, AlP, BP, BAs, BeTe, CdSe, the polar faces of CdS, compound contacts on any of these but Si and Ge, hole barriers, interface energies and the effect of changing the face are unchecked.", "properties": {"electron barrier": {"bar": "missed, with an error in a change of 0.42 eV, against a bar of 0.40 and 1.50 for predicting no change, once two partly finished cases are counted", "least_change_taken_as_resolved": "0.45 eV"}}, "failed": {"a barrier's change between two contacts on one III–V crystal": "an error in a change of 0.22 eV, against a bar of 0.40 and 0.17 for predicting no change", "a barrier's change between two nitrides or other such compounds on Si or Ge": "an error in a change of 0.36 eV, against a bar of 0.40 and 0.26 for predicting no change"}}, "notes": ["every interface is clean and at 0 K; the search lets the outer 3 to 4 Å of each crystal mix, which for a reactive metal can take up most or all of the contact, as that may be only 11 Å thick", "the search is short and can miss the lowest arrangement, and the barriers have no image lowering or band bending", "the k-mesh is shifted to leave out the zone's centre, so states at a band's very edge aren't sampled; a negative barrier means that the Fermi level lies in the band, and its size is rough", "VASP supplied the band edges' small steps from the k-mesh to the true extrema, and the spin–orbit shift", "the two mixed elements' chemical potentials differ as the energies of formation of CdTe and ZnTe do, or as nearly as the contact allows", "CdZnTe₂ is an ordered crystal, which stands for the alloy with equal parts", "a parent compound's calculated gap is 0.2 to 0.4 eV too narrow, so this crystal's is probably narrower than the real alloy's"], "caution": "Some of these results are doubtful; see the notes after them.", "electron_barrier_eV": 0.09, "hole_barrier_eV": 1.39, "hse06_band_gap_eV": 1.48, "interface_energy_J_per_m2": -1.81, "interface_energy_with_no_reservoir_J_per_m2": -1.59, "values_are": "means over the cells", "cells_without_a_result": 0, "barrier_standard_error_eV": 0.08, "barrier_standard_error_is": "from the 0.14 eV by which such a contact's cells usually scatter", "chemical_potentials_against_the_elements_eV": {"Cd": -0.56, "Zn": -0.56, "Te": -0.56, "Y": 0.0}, "cells": [{"contact_face": "(10-10)", "contact_strains_percent": [5.7, -3.7], "area_angstrom2": 85.5, "formula": "Cd21Te44Y34Zn18", "electron_barrier_eV": 0.05, "hole_barrier_eV": 1.42, "interface_energy_J_per_m2": -1.98, "rough_electron_barriers_at_the_semiconductors_upper_and_lower_faces_from_the_field_in_its_middle_eV": [-0.04, 0.14], "k_mesh": [4, 2, 1], "largest_force_eV_per_angstrom": 0.085, "relaxation_settled": true, "thickest_mixed_layer_angstrom": 4.1, "contact_atoms": 34, "contact_atoms_over_3.6_angstrom_from_the_semiconductors": 8, "structure_from_the_learned_potential": {"lattice_angstrom": [[4.468, 6.376, 0.0], [-8.936, 6.376, 0.0], [3.392, 0.825, 43.048]], "species": ["Y", "Y", "Y", "Y", "Y", "Y", "Y", "Y", "Te", "Cd", "Te", "Te", "Cd", "Te", "Y", "Y", "Y", "Y", "Zn", "Cd", "Zn", "Te", "Zn", "Te", "Y", "Te", "Cd", "Te", "Te", "Te", "Cd", "Cd", "Zn", "Te", "Zn", "Te", "Zn", "Te", "Te", "Cd", "Te", "Cd", "Te", "Cd", "Zn", "Te", "Zn", "Te", "Zn", "Te", "Te", "Cd", "Te", "Cd", "Te", "Cd", "Zn", "Te", "Zn", "Te", "Zn", "Te", "Te", "Cd", "Te", "Cd", "Te", "Cd", "Zn", "Te", "Zn", "Te", "Zn", "Te", "Te", "Cd", "Te", "Cd", "Te", "Cd", "Zn", "Zn", "Zn", "Te", "Te", "Te", "Te", "Te", "Te", "Y", "Y", "Y", "Cd", "Y", "Te", "Cd", "Y", "Cd", "Te", "Te", "Te", "Y", "Y", "Y", "Y", "Y", "Y", "Y", "Y", "Y", "Y", "Y", "Y", "Y", "Y", "Y", "Y"], "cartesian_positions_angstrom": [[-1.786, 4.951, -19.308], [-6.34, 8.136, -19.225], [0.397, 8.188, -19.148], [-4.086, 11.219, -19.159], [-5.119, 4.971, -18.456], [-3.036, 7.898, -18.196], [-0.793, 1.699, -18.114], [1.485, 5.051, -18.02], [-0.739, 6.6, -16.588], [-2.736, 3.776, -16.583], [-2.668, 10.309, -16.474], [1.547, 2.552, -16.372], [-4.293, 6.259, -15.672], [3.127, 6.173, -15.43], [-7.303, 6.354, -14.771], [-4.84, 9.298, -14.695], [-0.542, 9.115, -14.646], [-0.77, 2.801, -14.302], [-2.996, 4.706, -13.808], [-0.655, 5.692, -12.997], [-5.302, 5.27, -12.751], [-2.722, 8.077, -12.686], [-3.32, 10.925, -12.632], [-7.095, 8.651, -12.637], [2.57, 5.342, -12.432], [1.519, 8.194, -12.398], [-2.169, 9.482, -10.154], [0.093, 5.024, -10.047], [-4.519, 5.007, -10.087], [-4.523, 11.281, -10.015], [-2.234, 3.37, -10.032], [2.18, 3.105, -9.834], [-4.437, 6.344, -7.801], [-2.236, 7.85, -7.875], [-9.002, 6.39, -7.753], [-6.718, 7.744, -7.758], [0.023, 6.415, -7.772], [2.236, 7.907, -7.88], [-4.468, 4.912, -5.585], [-2.234, 9.564, -5.585], [-4.468, 11.288, -5.585], [2.234, 3.188, -5.585], [0.0, 4.912, -5.585], [-2.234, 3.188, -5.585], [-4.468, 6.376, -3.351], [-2.234, 7.841, -3.351], [-8.936, 6.376, -3.351], [-6.702, 7.841, -3.351], [0.0, 6.376, -3.351], [2.234, 7.841, -3.351], [-4.468, 4.912, -1.117], [-2.234, 9.564, -1.117], [-4.468, 11.288, -1.117], [2.234, 3.188, -1.117], [0.0, 4.912, -1.117], [-2.234, 3.188, -1.117], [-4.468, 6.376, 1.117], [-2.234, 7.841, 1.117], [-8.936, 6.376, 1.117], [-6.702, 7.841, 1.117], [0.0, 6.376, 1.117], [2.234, 7.841, 1.117], [-4.468, 4.912, 3.351], [-2.234, 9.564, 3.351], [-4.468, 11.288, 3.351], [2.234, 3.188, 3.351], [0.0, 4.912, 3.351], [-2.234, 3.188, 3.351], [-4.468, 6.376, 5.585], [-2.234, 7.841, 5.585], [-8.936, 6.376, 5.585], [-6.702, 7.841, 5.585], [0.0, 6.376, 5.585], [2.234, 7.841, 5.585], [-4.456, 4.874, 7.748], [-2.259, 9.642, 7.697], [-4.499, 11.294, 7.813], [2.241, 3.14, 7.856], [0.021, 4.886, 7.852], [-2.208, 3.19, 7.774], [-0.086, 6.499, 9.939], [-8.825, 6.432, 9.968], [-4.473, 6.341, 9.908], [-2.336, 7.937, 9.927], [2.285, 7.887, 10.154], [-6.629, 7.903, 10.305], [-4.474, 4.694, 12.028], [-4.144, 10.97, 12.254], [-0.58, 5.938, 12.599], [2.399, 6.362, 12.673], [-1.952, 8.814, 12.793], [-6.599, 6.768, 13.177], [-0.329, 2.342, 13.788], [-2.721, 4.703, 14.595], [-4.147, 7.738, 14.798], [1.263, 4.36, 15.014], [-4.588, 10.941, 15.375], [1.991, 7.686, 15.503], [-1.127, 10.089, 15.452], [-7.645, 7.177, 16.18], [-0.883, 6.406, 16.374], [-0.653, 2.935, 17.412], [-5.165, 5.841, 17.535], [-2.91, 8.786, 17.7], [1.666, 5.672, 17.9], [0.483, 8.92, 18.315], [-6.257, 8.977, 18.58], [-4.024, 12.071, 18.779], [-2.008, 5.588, 18.974], [-1.733, 10.52, 20.688], [2.72, 7.484, 20.725], [-4.132, 7.342, 20.821], [0.438, 4.071, 20.787], [-5.138, 10.564, 21.772], [-0.661, 7.359, 21.627], [-7.42, 7.304, 21.88], [-2.998, 4.053, 21.819]]}, "structure_relaxed_in_r2scan": {"lattice_angstrom": [[4.468, 6.376, 0.0], [-8.936, 6.376, 0.0], [3.404, 0.827, 43.032]], "species": ["Y", "Y", "Y", "Y", "Y", "Y", "Y", "Y", "Te", "Cd", "Te", "Te", "Cd", "Te", "Y", "Y", "Y", "Y", "Zn", "Cd", "Zn", "Te", "Zn", "Te", "Y", "Te", "Cd", "Te", "Te", "Te", "Cd", "Cd", "Zn", "Te", "Zn", "Te", "Zn", "Te", "Te", "Cd", "Te", "Cd", "Te", "Cd", "Zn", "Te", "Zn", "Te", "Zn", "Te", "Te", "Cd", "Te", "Cd", "Te", "Cd", "Zn", "Te", "Zn", "Te", "Zn", "Te", "Te", "Cd", "Te", "Cd", "Te", "Cd", "Zn", "Te", "Zn", "Te", "Zn", "Te", "Te", "Cd", "Te", "Cd", "Te", "Cd", "Zn", "Zn", "Zn", "Te", "Te", "Te", "Te", "Te", "Te", "Y", "Y", "Y", "Cd", "Y", "Te", "Cd", "Y", "Cd", "Te", "Te", "Te", "Y", "Y", "Y", "Y", "Y", "Y", "Y", "Y", "Y", "Y", "Y", "Y", "Y", "Y", "Y", "Y"], "cartesian_positions_angstrom": [[-1.82, 4.901, -19.309], [-6.331, 8.135, -19.186], [0.416, 8.204, -19.183], [-4.074, 11.242, -19.113], [-5.126, 4.955, -18.448], [-3.012, 7.937, -18.248], [-0.768, 1.719, -18.096], [1.465, 4.99, -18.029], [-0.709, 6.628, -16.659], [-2.714, 3.802, -16.561], [-2.615, 10.27, -16.426], [1.561, 2.555, -16.312], [-4.227, 6.245, -15.681], [3.17, 6.179, -15.506], [-7.282, 6.346, -14.804], [-4.805, 9.257, -14.704], [-0.47, 9.011, -14.681], [-0.708, 2.842, -14.244], [-3.042, 4.632, -13.791], [-0.697, 5.727, -13.072], [-5.32, 5.222, -12.803], [-2.658, 8.12, -12.658], [-3.378, 10.985, -12.598], [-7.046, 8.602, -12.616], [2.5, 5.329, -12.551], [1.634, 8.211, -12.323], [-2.166, 9.511, -10.157], [0.055, 5.03, -10.036], [-4.546, 5.04, -10.098], [-4.557, 11.276, -10.032], [-2.263, 3.41, -10.008], [2.14, 3.121, -9.863], [-4.455, 6.356, -7.826], [-2.246, 7.862, -7.855], [-9.021, 6.387, -7.794], [-6.737, 7.758, -7.75], [0.011, 6.409, -7.797], [2.221, 7.91, -7.853], [-4.468, 4.912, -5.585], [-2.234, 9.564, -5.585], [-4.468, 11.288, -5.585], [2.234, 3.188, -5.585], [0.0, 4.912, -5.585], [-2.234, 3.188, -5.585], [-4.468, 6.376, -3.351], [-2.234, 7.841, -3.351], [-8.936, 6.376, -3.351], [-6.702, 7.841, -3.351], [0.0, 6.376, -3.351], [2.234, 7.841, -3.351], [-4.468, 4.912, -1.117], [-2.234, 9.564, -1.117], [-4.468, 11.288, -1.117], [2.234, 3.188, -1.117], [0.0, 4.912, -1.117], [-2.234, 3.188, -1.117], [-4.468, 6.376, 1.117], [-2.234, 7.841, 1.117], [-8.936, 6.376, 1.117], [-6.702, 7.841, 1.117], [0.0, 6.376, 1.117], [2.234, 7.841, 1.117], [-4.468, 4.912, 3.351], [-2.234, 9.564, 3.351], [-4.468, 11.288, 3.351], [2.234, 3.188, 3.351], [0.0, 4.912, 3.351], [-2.234, 3.188, 3.351], [-4.468, 6.376, 5.585], [-2.234, 7.841, 5.585], [-8.936, 6.376, 5.585], [-6.702, 7.841, 5.585], [0.0, 6.376, 5.585], [2.234, 7.841, 5.585], [-4.45, 4.874, 7.739], [-2.271, 9.652, 7.731], [-4.505, 11.309, 7.797], [2.234, 3.142, 7.887], [0.016, 4.895, 7.846], [-2.203, 3.174, 7.823], [-0.1, 6.487, 9.994], [-8.822, 6.409, 9.997], [-4.487, 6.334, 9.942], [-2.329, 7.921, 9.899], [2.282, 7.86, 10.162], [-6.645, 7.894, 10.263], [-4.488, 4.738, 12.051], [-4.139, 10.936, 12.142], [-0.604, 5.928, 12.599], [2.382, 6.242, 12.664], [-1.922, 8.809, 12.806], [-6.652, 6.77, 13.212], [-0.316, 2.237, 13.736], [-2.786, 4.839, 14.737], [-4.174, 7.801, 14.76], [1.31, 4.179, 15.001], [-4.581, 10.96, 15.376], [1.948, 7.82, 15.428], [-1.174, 10.146, 15.429], [-7.639, 7.169, 16.246], [-0.821, 6.538, 16.347], [-0.652, 2.953, 17.414], [-5.18, 5.771, 17.635], [-2.912, 8.786, 17.666], [1.703, 5.731, 17.803], [0.497, 8.937, 18.311], [-6.234, 9.008, 18.537], [-4.019, 11.998, 18.821], [-1.993, 5.633, 18.898], [-1.703, 10.459, 20.707], [2.693, 7.489, 20.734], [-4.152, 7.391, 20.792], [0.476, 4.081, 20.746], [-5.124, 10.579, 21.798], [-0.67, 7.331, 21.636], [-7.424, 7.271, 21.869], [-2.958, 4.104, 21.762]]}}, {"contact_face": "(0001)", "contact_strains_percent": [-0.1, -3.0], "area_angstrom2": 114.0, "formula": "Cd24Te52Y46Zn21", "electron_barrier_eV": 0.18, "hole_barrier_eV": 1.3, "interface_energy_J_per_m2": -1.65, "rough_electron_barriers_at_the_semiconductors_upper_and_lower_faces_from_the_field_in_its_middle_eV": [0.23, 0.13], "depth_of_the_deepest_atom_whose_bonding_differs_from_the_bulks_angstrom": 4.6, "k_mesh": [4, 2, 1], "largest_force_eV_per_angstrom": 0.041, "relaxation_settled": true, "thickest_mixed_layer_angstrom": 4.3, "contact_atoms": 46, "contact_atoms_over_3.6_angstrom_from_the_semiconductors": 10, "structure_from_the_learned_potential": {"lattice_angstrom": [[0.0, 6.376, 0.0], [-17.871, 0.0, 0.0], [4.112, 1.635, 39.796]], "species": ["Y", "Y", "Y", "Y", "Y", "Y", "Y", "Y", "Y", "Y", "Te", "Te", "Te", "Te", "Y", "Y", "Y", "Y", "Y", "Y", "Te", "Te", "Cd", "Cd", "Cd", "Y", "Te", "Te", "Cd", "Zn", "Te", "Zn", "Te", "Zn", "Te", "Zn", "Te", "Te", "Cd", "Te", "Cd", "Te", "Cd", "Te", "Cd", "Zn", "Te", "Zn", "Te", "Zn", "Te", "Zn", "Te", "Te", "Cd", "Te", "Cd", "Te", "Cd", "Te", "Cd", "Zn", "Te", "Zn", "Te", "Zn", "Te", "Zn", "Te", "Te", "Cd", "Te", "Cd", "Te", "Cd", "Te", "Cd", "Zn", "Te", "Zn", "Te", "Zn", "Te", "Zn", "Te", "Te", "Cd", "Te", "Cd", "Te", "Cd", "Te", "Cd", "Zn", "Te", "Zn", "Zn", "Te", "Te", "Zn", "Te", "Y", "Cd", "Cd", "Y", "Te", "Cd", "Y", "Cd", "Zn", "Te", "Te", "Te", "Y", "Y", "Y", "Y", "Y", "Y", "Te", "Te", "Te", "Te", "Y", "Y", "Y", "Y", "Y", "Y", "Y", "Y", "Y", "Y", "Y", "Y", "Y", "Y", "Y", "Y", "Y", "Y", "Y", "Y"], "cartesian_positions_angstrom": [[-12.362, 2.172, -16.274], [-10.257, 5.738, -16.208], [-15.642, 2.388, -15.562], [-8.667, 2.519, -16.104], [-6.792, 5.658, -15.844], [-3.385, 5.879, -15.36], [-17.514, 5.496, -15.413], [-1.414, 2.475, -15.14], [-5.167, 2.921, -14.564], [-13.652, 5.494, -15.451], [-11.149, 3.851, -14.056], [-8.641, 0.594, -13.582], [-17.015, 3.376, -13.028], [-3.044, 1.441, -12.702], [-13.759, 3.119, -12.786], [-5.688, -0.153, -12.357], [-15.528, -0.043, -12.552], [-8.431, 3.742, -12.762], [-1.896, 4.863, -12.198], [-11.597, -0.038, -12.274], [-17.715, 6.293, -10.418], [-4.208, 4.91, -10.05], [-13.937, 1.453, -10.358], [-11.107, 2.602, -10.609], [-5.983, 2.8, -11.039], [-16.546, 3.323, -10.092], [-13.782, 4.828, -10.156], [-9.442, 5.043, -10.244], [-1.747, 2.918, -9.887], [-13.277, 0.031, -7.684], [-15.583, 1.527, -7.772], [-8.891, 0.025, -7.832], [-11.135, 1.519, -7.85], [-4.66, -0.018, -7.769], [-6.725, 1.577, -8.121], [-17.913, 0.107, -7.704], [-2.368, 1.362, -7.664], [-13.403, 4.912, -5.585], [-15.637, 3.188, -5.585], [-8.936, 4.912, -5.585], [-11.169, 3.188, -5.585], [-4.468, 4.912, -5.585], [-6.702, 3.188, -5.585], [-17.871, 4.912, -5.585], [-2.234, 3.188, -5.585], [-13.403, 0.0, -3.351], [-15.637, 1.464, -3.351], [-8.936, 0.0, -3.351], [-11.169, 1.464, -3.351], [-4.468, 0.0, -3.351], [-6.702, 1.464, -3.351], [-17.871, 0.0, -3.351], [-2.234, 1.464, -3.351], [-13.403, 4.912, -1.117], [-15.637, 3.188, -1.117], [-8.936, 4.912, -1.117], [-11.169, 3.188, -1.117], [-4.468, 4.912, -1.117], [-6.702, 3.188, -1.117], [-17.871, 4.912, -1.117], [-2.234, 3.188, -1.117], [-13.403, 0.0, 1.117], [-15.637, 1.464, 1.117], [-8.936, 0.0, 1.117], [-11.169, 1.464, 1.117], [-4.468, 0.0, 1.117], [-6.702, 1.464, 1.117], [-17.871, 0.0, 1.117], [-2.234, 1.464, 1.117], [-13.403, 4.912, 3.351], [-15.637, 3.188, 3.351], [-8.936, 4.912, 3.351], [-11.169, 3.188, 3.351], [-4.468, 4.912, 3.351], [-6.702, 3.188, 3.351], [-17.871, 4.912, 3.351], [-2.234, 3.188, 3.351], [-13.403, 0.0, 5.585], [-15.637, 1.464, 5.585], [-8.936, 0.0, 5.585], [-11.169, 1.464, 5.585], [-4.468, 0.0, 5.585], [-6.702, 1.464, 5.585], [-17.871, 0.0, 5.585], [-2.234, 1.464, 5.585], [-13.336, 4.713, 7.61], [-15.703, 3.167, 7.812], [-8.991, 4.745, 7.742], [-11.159, 2.916, 7.99], [-4.463, 4.957, 7.858], [-6.632, 3.182, 7.811], [-17.825, 5.045, 7.876], [-2.178, 3.32, 7.688], [-9.06, 6.173, 9.881], [-11.16, 1.373, 10.391], [-17.95, 6.432, 10.163], [-13.897, 5.645, 9.937], [-2.23, 1.828, 10.088], [-6.8, 1.33, 10.02], [-4.438, 6.017, 10.348], [-15.715, 1.806, 10.357], [-8.667, 1.732, 12.402], [-15.64, 4.456, 11.544], [-4.103, 3.798, 12.214], [-0.389, 2.181, 12.468], [-8.879, 4.768, 12.311], [-0.196, 5.316, 12.556], [-13.56, 0.649, 12.442], [-3.014, 0.134, 12.611], [-5.585, 1.142, 12.532], [-13.324, 3.774, 13.402], [-16.011, 0.946, 14.433], [-11.009, 0.957, 14.353], [-7.143, -0.703, 14.656], [-4.378, 2.322, 14.921], [-1.395, 5.733, 15.232], [-10.572, 4.187, 15.015], [-16.11, 4.138, 15.149], [-13.401, 2.048, 16.003], [-1.3, 2.568, 15.749], [-7.557, 2.438, 15.384], [-4.369, 5.702, 15.804], [-13.403, 5.26, 16.693], [-16.725, 0.888, 17.687], [-9.859, 0.826, 17.381], [-0.543, 4.246, 18.402], [-2.555, 0.863, 18.175], [-6.198, 0.937, 17.926], [-11.522, 3.66, 18.627], [-15.136, 3.787, 18.832], [-8.17, 4.221, 17.947], [-4.249, 3.999, 18.306], [-13.186, 0.671, 19.182], [-17.048, 5.09, 21.818], [-15.197, 1.894, 21.706], [-2.584, 5.119, 21.129], [-0.702, 1.904, 20.957], [-6.281, 5.126, 20.819], [-4.404, 1.894, 20.925], [-9.961, 5.388, 20.994], [-8.166, 1.973, 20.584], [-13.448, 4.954, 21.708], [-11.462, 2.02, 21.717]]}, "structure_relaxed_in_r2scan": {"lattice_angstrom": [[0.0, 6.376, 0.0], [-17.871, 0.0, 0.0], [4.117, 1.671, 39.772]], "species": ["Y", "Y", "Y", "Y", "Y", "Y", "Y", "Y", "Y", "Y", "Te", "Te", "Te", "Te", "Y", "Y", "Y", "Y", "Y", "Y", "Te", "Te", "Cd", "Cd", "Cd", "Y", "Te", "Te", "Cd", "Zn", "Te", "Zn", "Te", "Zn", "Te", "Zn", "Te", "Te", "Cd", "Te", "Cd", "Te", "Cd", "Te", "Cd", "Zn", "Te", "Zn", "Te", "Zn", "Te", "Zn", "Te", "Te", "Cd", "Te", "Cd", "Te", "Cd", "Te", "Cd", "Zn", "Te", "Zn", "Te", "Zn", "Te", "Zn", "Te", "Te", "Cd", "Te", "Cd", "Te", "Cd", "Te", "Cd", "Zn", "Te", "Zn", "Te", "Zn", "Te", "Zn", "Te", "Te", "Cd", "Te", "Cd", "Te", "Cd", "Te", "Cd", "Zn", "Te", "Zn", "Zn", "Te", "Te", "Zn", "Te", "Y", "Cd", "Cd", "Y", "Te", "Cd", "Y", "Cd", "Zn", "Te", "Te", "Te", "Y", "Y", "Y", "Y", "Y", "Y", "Te", "Te", "Te", "Te", "Y", "Y", "Y", "Y", "Y", "Y", "Y", "Y", "Y", "Y", "Y", "Y", "Y", "Y", "Y", "Y", "Y", "Y", "Y", "Y"], "cartesian_positions_angstrom": [[-12.334, 2.22, -16.288], [-10.209, 5.697, -16.185], [-15.639, 2.324, -15.623], [-8.709, 2.489, -16.056], [-6.759, 5.697, -15.828], [-3.301, 5.844, -15.361], [-17.419, 5.472, -15.456], [-1.365, 2.478, -15.14], [-5.111, 2.894, -14.643], [-13.645, 5.579, -15.465], [-11.158, 3.819, -14.024], [-8.583, 0.582, -13.568], [-16.985, 3.378, -13.05], [-3.008, 1.461, -12.715], [-13.832, 3.273, -12.833], [-5.61, -0.173, -12.429], [-15.502, 0.104, -12.572], [-8.422, 3.779, -12.774], [-1.887, 4.865, -12.197], [-11.585, 0.081, -12.48], [-17.711, 6.283, -10.415], [-4.223, 4.879, -10.018], [-13.777, 1.548, -10.409], [-10.991, 2.606, -10.593], [-5.948, 2.795, -11.077], [-16.545, 3.32, -10.112], [-13.764, 4.895, -10.162], [-9.423, 5.077, -10.245], [-1.791, 2.871, -9.929], [-13.328, 0.001, -7.726], [-15.589, 1.539, -7.769], [-8.919, 0.017, -7.861], [-11.185, 1.505, -7.84], [-4.692, -0.01, -7.792], [-6.762, 1.582, -8.07], [-17.907, 0.131, -7.72], [-2.377, 1.356, -7.659], [-13.403, 4.912, -5.585], [-15.637, 3.188, -5.585], [-8.936, 4.912, -5.585], [-11.169, 3.188, -5.585], [-4.468, 4.912, -5.585], [-6.702, 3.188, -5.585], [-17.871, 4.912, -5.585], [-2.234, 3.188, -5.585], [-13.403, 0.0, -3.351], [-15.637, 1.464, -3.351], [-8.936, 0.0, -3.351], [-11.169, 1.464, -3.351], [-4.468, 0.0, -3.351], [-6.702, 1.464, -3.351], [-17.871, 0.0, -3.351], [-2.234, 1.464, -3.351], [-13.403, 4.912, -1.117], [-15.637, 3.188, -1.117], [-8.936, 4.912, -1.117], [-11.169, 3.188, -1.117], [-4.468, 4.912, -1.117], [-6.702, 3.188, -1.117], [-17.871, 4.912, -1.117], [-2.234, 3.188, -1.117], [-13.403, 0.0, 1.117], [-15.637, 1.464, 1.117], [-8.936, 0.0, 1.117], [-11.169, 1.464, 1.117], [-4.468, 0.0, 1.117], [-6.702, 1.464, 1.117], [-17.871, 0.0, 1.117], [-2.234, 1.464, 1.117], [-13.403, 4.912, 3.351], [-15.637, 3.188, 3.351], [-8.936, 4.912, 3.351], [-11.169, 3.188, 3.351], [-4.468, 4.912, 3.351], [-6.702, 3.188, 3.351], [-17.871, 4.912, 3.351], [-2.234, 3.188, 3.351], [-13.403, 0.0, 5.585], [-15.637, 1.464, 5.585], [-8.936, 0.0, 5.585], [-11.169, 1.464, 5.585], [-4.468, 0.0, 5.585], [-6.702, 1.464, 5.585], [-17.871, 0.0, 5.585], [-2.234, 1.464, 5.585], [-13.349, 4.744, 7.624], [-15.717, 3.206, 7.8], [-9.008, 4.739, 7.726], [-11.185, 2.924, 8.012], [-4.47, 4.943, 7.841], [-6.647, 3.171, 7.856], [-17.847, 5.059, 7.872], [-2.178, 3.307, 7.73], [-9.093, 6.154, 9.882], [-11.185, 1.367, 10.374], [-17.891, 6.426, 10.231], [-13.956, 5.709, 9.933], [-2.26, 1.76, 10.082], [-6.805, 1.262, 10.003], [-4.397, 6.0, 10.359], [-15.69, 1.776, 10.277], [-8.7, 1.717, 12.394], [-15.692, 4.406, 11.488], [-3.91, 3.674, 12.095], [-0.586, 2.151, 12.628], [-8.855, 4.761, 12.284], [-0.202, 5.252, 12.572], [-13.606, 0.619, 12.464], [-3.066, 0.01, 12.685], [-5.628, 1.331, 12.496], [-13.335, 3.836, 13.352], [-16.054, 0.944, 14.438], [-11.009, 0.959, 14.346], [-7.067, -0.697, 14.569], [-4.254, 2.281, 14.863], [-1.36, 5.756, 15.259], [-10.538, 4.219, 15.048], [-16.119, 4.154, 15.126], [-13.395, 2.088, 15.949], [-1.292, 2.594, 15.868], [-7.522, 2.443, 15.37], [-4.348, 5.686, 15.828], [-13.435, 5.266, 16.679], [-16.725, 0.927, 17.717], [-9.788, 0.884, 17.348], [-0.542, 4.246, 18.419], [-2.55, 0.815, 18.199], [-6.195, 0.908, 17.914], [-11.553, 3.654, 18.583], [-15.068, 3.783, 18.828], [-8.111, 4.171, 17.906], [-4.216, 3.984, 18.334], [-13.151, 0.651, 19.141], [-17.025, 5.113, 21.794], [-15.195, 1.864, 21.643], [-2.577, 5.15, 21.165], [-0.698, 1.946, 21.0], [-6.279, 5.187, 20.82], [-4.395, 1.915, 20.94], [-9.957, 5.435, 20.898], [-8.127, 2.008, 20.603], [-13.421, 4.934, 21.665], [-11.461, 2.023, 21.607]]}}, {"contact_face": "(10-11)", "contact_strains_percent": [-2.3, -3.0], "area_angstrom2": 114.0, "formula": "Cd28Te58Y51Zn27", "electron_barrier_eV": 0.04, "hole_barrier_eV": 1.44, "interface_energy_J_per_m2": -1.8, "k_mesh": [4, 4, 1], "largest_force_eV_per_angstrom": 0.094, "relaxation_settled": true, "thickest_mixed_layer_angstrom": 8.8, "contact_atoms": 51, "contact_atoms_over_3.6_angstrom_from_the_semiconductors": 6, "structure_from_the_learned_potential": {"lattice_angstrom": [[8.936, 6.376, 0.0], [-8.936, 6.376, 0.0], [1.8, 3.126, 44.676]], "species": ["Y", "Y", "Y", "Y", "Y", "Te", "Y", "Cd", "Y", "Y", "Y", "Y", "Y", "Y", "Y", "Y", "Cd", "Cd", "Te", "Te", "Te", "Te", "Y", "Cd", "Zn", "Zn", "Y", "Zn", "Y", "Y", "Y", "Zn", "Y", "Te", "Te", "Te", "Te", "Te", "Te", "Te", "Te", "Cd", "Cd", "Cd", "Cd", "Zn", "Te", "Zn", "Te", "Zn", "Te", "Zn", "Te", "Te", "Cd", "Te", "Cd", "Te", "Cd", "Te", "Cd", "Zn", "Te", "Zn", "Te", "Zn", "Te", "Zn", "Te", "Te", "Cd", "Te", "Cd", "Te", "Cd", "Te", "Cd", "Zn", "Te", "Zn", "Te", "Zn", "Te", "Zn", "Te", "Te", "Cd", "Te", "Cd", "Te", "Cd", "Te", "Cd", "Zn", "Te", "Zn", "Te", "Zn", "Te", "Zn", "Te", "Te", "Cd", "Te", "Cd", "Te", "Cd", "Te", "Cd", "Zn", "Zn", "Zn", "Te", "Te", "Te", "Zn", "Te", "Te", "Cd", "Te", "Te", "Cd", "Y", "Y", "Cd", "Cd", "Y", "Y", "Y", "Te", "Y", "Te", "Zn", "Y", "Te", "Te", "Te", "Y", "Te", "Y", "Y", "Y", "Y", "Y", "Y", "Y", "Y", "Zn", "Zn", "Y", "Y", "Y", "Y", "Y", "Y", "Y", "Y", "Y", "Y", "Y", "Y", "Y", "Y", "Y"], "cartesian_positions_angstrom": [[4.624, 5.688, -24.654], [-0.48, 12.365, -22.575], [-0.824, 4.442, -24.796], [-4.473, 4.524, -20.497], [7.195, 4.178, -20.048], [1.361, 10.833, -20.536], [1.995, 4.749, -19.995], [4.348, 3.467, -18.532], [-1.42, 5.112, -19.163], [-1.24, 12.505, -17.418], [-3.434, 2.686, -17.794], [0.298, 3.104, -17.006], [-4.409, 5.969, -17.427], [-1.842, 8.756, -17.262], [3.828, 6.139, -17.133], [1.731, 9.894, -17.449], [0.758, 6.662, -17.363], [6.832, 7.858, -15.142], [1.714, 0.413, -16.592], [-3.212, 7.36, -15.082], [-4.917, 3.638, -15.246], [-0.335, 10.264, -15.073], [3.449, 2.987, -15.294], [-1.655, 4.898, -15.736], [5.812, 4.987, -15.292], [1.583, 5.163, -15.162], [-0.139, 7.349, -14.086], [2.015, 10.421, -13.258], [-0.04, 12.568, -13.134], [-4.617, 5.911, -12.896], [4.19, 6.128, -13.108], [-3.229, 9.845, -13.104], [-0.074, 3.644, -13.123], [-2.36, 1.675, -12.24], [2.048, 7.964, -12.155], [2.274, 1.772, -12.55], [-2.206, 7.731, -11.802], [4.459, 5.023, -10.189], [-0.036, 11.475, -10.173], [-4.555, 4.924, -10.007], [-0.01, 4.91, -10.251], [2.095, 9.658, -9.85], [-2.268, 3.291, -9.82], [2.279, 3.267, -9.931], [-2.203, 9.729, -9.801], [-4.488, 6.394, -7.771], [2.172, 7.797, -7.794], [-8.962, 6.381, -7.811], [-2.242, 7.808, -7.77], [-0.031, 6.328, -7.828], [6.653, 7.802, -7.792], [4.409, 6.359, -7.824], [-6.715, 7.84, -7.836], [-4.468, 4.912, -5.585], [2.234, 9.564, -5.585], [0.0, 11.288, -5.585], [-2.234, 9.564, -5.585], [0.0, 4.912, -5.585], [-2.234, 3.188, -5.585], [4.468, 4.912, -5.585], [2.234, 3.188, -5.585], [-4.468, 6.376, -3.351], [2.234, 7.841, -3.351], [-8.936, 6.376, -3.351], [-2.234, 7.841, -3.351], [0.0, 6.376, -3.351], [6.702, 7.841, -3.351], [4.468, 6.376, -3.351], [-6.702, 7.841, -3.351], [-4.468, 4.912, -1.117], [2.234, 9.564, -1.117], [0.0, 11.288, -1.117], [-2.234, 9.564, -1.117], [0.0, 4.912, -1.117], [-2.234, 3.188, -1.117], [4.468, 4.912, -1.117], [2.234, 3.188, -1.117], [-4.468, 6.376, 1.117], [2.234, 7.841, 1.117], [-8.936, 6.376, 1.117], [-2.234, 7.841, 1.117], [0.0, 6.376, 1.117], [6.702, 7.841, 1.117], [4.468, 6.376, 1.117], [-6.702, 7.841, 1.117], [-4.468, 4.912, 3.351], [2.234, 9.564, 3.351], [0.0, 11.288, 3.351], [-2.234, 9.564, 3.351], [0.0, 4.912, 3.351], [-2.234, 3.188, 3.351], [4.468, 4.912, 3.351], [2.234, 3.188, 3.351], [-4.468, 6.376, 5.585], [2.234, 7.841, 5.585], [-8.936, 6.376, 5.585], [-2.234, 7.841, 5.585], [0.0, 6.376, 5.585], [6.702, 7.841, 5.585], [4.468, 6.376, 5.585], [-6.702, 7.841, 5.585], [-4.444, 4.879, 7.75], [2.214, 9.668, 7.666], [-0.08, 11.245, 7.746], [-2.264, 9.424, 7.899], [0.038, 4.877, 7.792], [-2.194, 3.172, 7.816], [4.506, 4.879, 7.865], [2.26, 3.142, 7.871], [-0.035, 0.006, 9.846], [0.095, 6.344, 9.965], [4.585, 6.471, 9.981], [2.29, 7.9, 9.916], [2.144, 1.482, 10.219], [-2.133, 1.631, 10.205], [-5.034, 5.756, 10.162], [-2.225, 7.658, 10.143], [-0.068, 11.287, 12.088], [3.442, 10.201, 12.092], [0.664, 4.637, 12.222], [4.622, 5.654, 12.586], [-3.952, 6.267, 12.525], [-0.137, 1.569, 12.799], [-2.637, 9.533, 12.433], [-3.228, 2.356, 13.226], [-5.8, 8.334, 13.012], [2.052, 7.396, 12.839], [-1.594, 5.18, 14.122], [2.766, 4.422, 14.882], [-0.658, 8.224, 14.283], [1.605, 10.568, 14.682], [8.598, 6.428, 15.678], [-6.92, 7.906, 15.44], [-4.012, 7.686, 15.489], [3.35, 7.422, 15.67], [-4.399, 4.657, 15.694], [5.378, 4.066, 16.709], [-2.466, 2.129, 16.387], [-0.013, 4.154, 16.374], [0.51, 7.173, 16.809], [-6.705, 6.01, 17.735], [3.206, 2.614, 18.582], [-1.513, 12.015, 18.533], [4.022, 6.114, 18.786], [-2.718, 5.344, 18.167], [3.416, 9.377, 18.061], [-2.253, 8.463, 19.071], [0.372, 1.519, 19.367], [0.677, 10.154, 18.986], [0.589, 4.481, 19.322], [-1.701, 5.704, 21.558], [-4.88, 6.535, 20.834], [2.584, 6.068, 22.0], [6.142, 6.384, 22.125], [0.661, -0.705, 21.214], [3.746, 4.257, 24.903], [-1.622, 10.823, 24.422], [4.799, 3.454, 21.59], [3.202, 9.604, 21.45], [-4.18, 4.912, 24.28], [0.448, 5.149, 24.37], [1.807, 10.962, 24.518], [-0.401, 8.998, 22.151], [-1.926, 2.953, 23.727]]}, "structure_relaxed_in_r2scan": {"lattice_angstrom": [[8.936, 6.376, 0.0], [-8.936, 6.376, 0.0], [1.175, 3.001, 44.66]], "species": ["Y", "Y", "Y", "Y", "Y", "Te", "Y", "Cd", "Y", "Y", "Y", "Y", "Y", "Y", "Y", "Y", "Cd", "Cd", "Te", "Te", "Te", "Te", "Y", "Cd", "Zn", "Zn", "Y", "Zn", "Y", "Y", "Y", "Zn", "Y", "Te", "Te", "Te", "Te", "Te", "Te", "Te", "Te", "Cd", "Cd", "Cd", "Cd", "Zn", "Te", "Zn", "Te", "Zn", "Te", "Zn", "Te", "Te", "Cd", "Te", "Cd", "Te", "Cd", "Te", "Cd", "Zn", "Te", "Zn", "Te", "Zn", "Te", "Zn", "Te", "Te", "Cd", "Te", "Cd", "Te", "Cd", "Te", "Cd", "Zn", "Te", "Zn", "Te", "Zn", "Te", "Zn", "Te", "Te", "Cd", "Te", "Cd", "Te", "Cd", "Te", "Cd", "Zn", "Te", "Zn", "Te", "Zn", "Te", "Zn", "Te", "Te", "Cd", "Te", "Cd", "Te", "Cd", "Te", "Cd", "Zn", "Zn", "Zn", "Te", "Te", "Te", "Zn", "Te", "Te", "Cd", "Te", "Te", "Cd", "Y", "Y", "Cd", "Cd", "Y", "Y", "Y", "Te", "Y", "Te", "Zn", "Y", "Te", "Te", "Te", "Y", "Te", "Y", "Y", "Y", "Y", "Y", "Y", "Y", "Y", "Zn", "Zn", "Y", "Y", "Y", "Y", "Y", "Y", "Y", "Y", "Y", "Y", "Y", "Y", "Y", "Y", "Y"], "cartesian_positions_angstrom": [[6.112, 5.788, -25.415], [-0.883, 12.534, -22.531], [-0.302, 5.029, -24.017], [-4.553, 4.606, -20.744], [7.724, 3.446, -20.224], [1.408, 10.634, -21.62], [2.308, 4.754, -19.393], [4.982, 4.294, -17.96], [-1.851, 5.664, -19.004], [-1.373, 12.303, -17.326], [-3.251, 2.766, -18.07], [0.136, 3.039, -17.193], [-4.69, 5.936, -17.464], [-1.862, 8.662, -17.226], [3.676, 6.844, -16.5], [1.554, 10.01, -17.135], [0.742, 6.997, -17.63], [6.743, 7.994, -15.241], [1.522, 0.416, -16.376], [-3.433, 7.364, -15.123], [-4.915, 3.512, -15.319], [-0.579, 10.262, -14.862], [3.277, 3.077, -15.405], [-1.769, 4.962, -15.842], [5.536, 5.033, -15.223], [1.326, 5.17, -15.543], [-0.232, 7.324, -14.21], [1.983, 10.411, -13.359], [0.186, 12.793, -13.461], [-4.681, 5.909, -12.89], [4.342, 6.188, -12.861], [-3.315, 9.701, -13.231], [-0.093, 3.698, -13.355], [-2.235, 1.669, -12.274], [1.994, 7.944, -12.242], [2.392, 1.978, -12.561], [-2.234, 7.704, -11.847], [4.504, 4.934, -10.04], [0.011, 11.498, -10.253], [-4.529, 4.852, -9.998], [0.014, 4.925, -10.232], [2.07, 9.626, -9.936], [-2.202, 3.269, -9.856], [2.239, 3.262, -9.911], [-2.092, 9.695, -9.865], [-4.456, 6.38, -7.818], [2.193, 7.811, -7.801], [-8.937, 6.327, -7.881], [-2.212, 7.813, -7.764], [-0.007, 6.32, -7.864], [6.7, 7.8, -7.775], [4.44, 6.389, -7.813], [-6.7, 7.813, -7.814], [-4.468, 4.912, -5.585], [2.234, 9.564, -5.585], [0.0, 11.288, -5.585], [-2.234, 9.564, -5.585], [0.0, 4.912, -5.585], [-2.234, 3.188, -5.585], [4.468, 4.912, -5.585], [2.234, 3.188, -5.585], [-4.468, 6.376, -3.351], [2.234, 7.841, -3.351], [-8.936, 6.376, -3.351], [-2.234, 7.841, -3.351], [0.0, 6.376, -3.351], [6.702, 7.841, -3.351], [4.468, 6.376, -3.351], [-6.702, 7.841, -3.351], [-4.468, 4.912, -1.117], [2.234, 9.564, -1.117], [0.0, 11.288, -1.117], [-2.234, 9.564, -1.117], [0.0, 4.912, -1.117], [-2.234, 3.188, -1.117], [4.468, 4.912, -1.117], [2.234, 3.188, -1.117], [-4.468, 6.376, 1.117], [2.234, 7.841, 1.117], [-8.936, 6.376, 1.117], [-2.234, 7.841, 1.117], [0.0, 6.376, 1.117], [6.702, 7.841, 1.117], [4.468, 6.376, 1.117], [-6.702, 7.841, 1.117], [-4.468, 4.912, 3.351], [2.234, 9.564, 3.351], [0.0, 11.288, 3.351], [-2.234, 9.564, 3.351], [0.0, 4.912, 3.351], [-2.234, 3.188, 3.351], [4.468, 4.912, 3.351], [2.234, 3.188, 3.351], [-4.468, 6.376, 5.585], [2.234, 7.841, 5.585], [-8.936, 6.376, 5.585], [-2.234, 7.841, 5.585], [0.0, 6.376, 5.585], [6.702, 7.841, 5.585], [4.468, 6.376, 5.585], [-6.702, 7.841, 5.585], [-4.461, 4.943, 7.793], [2.263, 9.638, 7.733], [-0.06, 11.211, 7.705], [-2.268, 9.404, 7.944], [0.023, 4.918, 7.796], [-2.224, 3.223, 7.808], [4.534, 4.904, 7.887], [2.263, 3.217, 7.832], [-0.026, 0.027, 9.768], [0.114, 6.341, 10.045], [4.597, 6.441, 10.084], [2.32, 7.882, 10.007], [2.113, 1.564, 10.15], [-2.148, 1.634, 10.133], [-5.03, 5.91, 10.241], [-2.199, 7.665, 10.189], [-0.029, 11.267, 11.922], [3.343, 10.187, 11.972], [0.74, 4.696, 12.248], [4.819, 5.702, 12.678], [-3.639, 5.949, 12.518], [0.069, 1.555, 12.731], [-2.512, 9.507, 12.575], [-2.744, 3.129, 12.731], [-5.558, 8.097, 12.894], [2.265, 7.349, 13.044], [-1.308, 5.308, 14.391], [2.812, 4.281, 14.785], [-0.384, 8.341, 14.36], [1.689, 10.893, 14.518], [8.615, 6.563, 15.574], [-6.772, 7.631, 15.2], [-3.946, 7.53, 15.469], [3.327, 7.164, 15.954], [-4.354, 4.482, 15.684], [5.534, 3.936, 16.581], [-2.766, 1.905, 15.719], [0.132, 4.035, 16.74], [0.484, 7.214, 17.034], [-6.594, 5.865, 17.618], [2.989, 2.643, 18.016], [-1.178, 11.815, 18.364], [4.345, 5.866, 18.84], [-2.528, 5.253, 18.011], [3.726, 9.219, 18.327], [-2.396, 8.45, 18.977], [1.04, 1.402, 19.632], [0.808, 9.805, 18.35], [1.029, 4.83, 19.65], [-1.832, 5.545, 21.444], [-4.777, 6.318, 20.448], [3.199, 6.069, 22.25], [6.683, 6.7, 21.72], [1.086, -1.155, 20.922], [2.464, 3.264, 25.056], [-3.296, 11.264, 24.648], [3.924, 3.214, 21.34], [4.336, 9.346, 21.767], [-5.122, 4.95, 24.664], [0.375, 5.944, 23.973], [1.374, 9.566, 23.571], [-1.676, 9.874, 22.031], [-2.185, 2.944, 24.315]]}}], "notes_on_the_results": {"notes": ["in cells 1 and 2 the two interfaces together are rich in the semiconductor's anions, as the search could choose among a face's endings and add atoms; a real contact with fewer to draw on could have another barrier", "at electron barriers under 0.16 eV the Fermi level is inside r²SCAN's own conduction band, whose electrons may hold the barrier up", "in all of its cells the two crystals have mixed, so the interface isn't abrupt: the barrier there is that of the mixed layer found, and not of the contact's own crystal and face, and the interface energy includes the heat of that reaction, as far as this thin cell and short search let it go", "the search could add or remove atoms at the chemical potentials given, as if from a reservoir, and the interface energy includes what that gained; had the two crystals been their only source, with pure elements left over or the alloy's proportions shifted, the same cells would give −1.59 J/m², or less if those elements reacted in turn", "in cells 2 and 3 the thin contact has sheared, changed its structure or lost its order, as most atoms in its middle have left its crystal's sites, and the interface energy includes what that gained"]}, "run_times": ["structure search with the learned potential PET-MAD, 3 runs (117 to 164 atoms): 798 to 967 s each on 16 vCPUs (AMD EPYC).", "r²SCAN relaxation in our DFT code (117 atoms): 133 s on 16 vCPUs (AMD EPYC).", "r²SCAN single point in our DFT code (117 atoms): 509 s on 16 vCPUs (AMD EPYC).", "r²SCAN relaxation in our DFT code, 2 runs (143 to 164 atoms): 333 to 1,023 s each on 60 vCPUs (AMD EPYC).", "r²SCAN single point in our DFT code, 2 runs (143 to 164 atoms): 213 to 240 s each on 60 vCPUs (AMD EPYC, Intel Xeon)."]}